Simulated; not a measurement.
{"formula": "C28H22N2Nd2O18", "space_group": "P-1", "property": "effective masses", "method": {"name": "r²SCAN+rVV10 without spin–orbit coupling or phonons, as the bare bands' conductivity masses, averaged over each edge's carriers at 300 K", "program": "Our DFT code and BoltzTraP2 26.3.1"}, "notes": ["A carrier's mass is the harmonic mean over directions.", "The distance to the next band is the least at one k-point, among the states within 0.1 eV of the edge.", "A density-of-states mass gives the effective density of states at 300 K, and can lie under the conductivity mass where a band isn't parabolic.", "Real 4f levels, which are left out, can lie within the gap, and then take the place of a band edge.", "Coordinates of k are in the reciprocal axes of the conventional cell.", "The remaining notes are on the crystal's structure and ground state.", "Nd is calculated as trivalent, with its 4f electrons held in the core, so their moment and levels are left out. Its PAW file is pslibrary's, regenerated with an added f projector that was set by agreement with VASP.", "The gap in r²SCAN+rVV10 is usually too narrow, but the 4f levels that are left out, above all Pr's and Tb's, can really lie inside a wide gap, and make the real one narrower still."], "caution": "Some of these results are doubtful; see the notes after them.", "structure": {"cell": {"a": 7.275, "b": 8.508, "c": 11.87, "alpha": 74.52, "beta": 86.93, "gamma": 85.4}, "sites": [["N", "2i", 0.0076, 0.2061, 0.0661], ["H", "2i", 0.0603, 0.0996, 0.3552], ["H", "2i", 0.093, 0.115, 0.5637], ["H", "2i", 0.102, 0.3754, 0.8502], ["H", "2i", 0.0964, 0.304, 0.5309], ["H", "2i", 0.1408, 0.7278, 0.7961], ["H", "2i", 0.1794, 0.1323, 0.9392], ["H", "2i", 0.2118, 0.1591, 0.7177], ["H", "2i", 0.3636, 0.7549, 0.9123], ["H", "2i", 0.3903, 0.956, 0.0818], ["H", "2i", 0.4176, 0.1316, 0.7445], ["H", "2i", 0.4291, 0.3817, 0.9278], ["Nd", "2i", 0.2989, 0.689, 0.4964], ["C", "2i", 0.024, 0.8024, 0.8182], ["C", "2i", 0.0453, 0.6279, 0.1313], ["C", "2i", 0.0753, 0.4825, 0.3399], ["C", "2i", 0.0882, 0.1009, 0.2646], ["C", "2i", 0.1166, 0.703, 0.0211], ["C", "2i", 0.1586, 0.1215, 0.032], ["C", "2i", 0.1624, 0.5584, 0.2229], ["C", "2i", 0.2382, 0.9999, 0.2339], ["C", "2i", 0.2744, 0.0241, 0.1116], ["C", "2i", 0.3066, 0.6973, -0.0015], ["C", "2i", 0.3542, 0.5581, 0.2031], ["C", "2i", 0.4073, 0.0432, 0.515], ["C", "2i", 0.423, 0.6224, 0.0895], ["C", "2i", 0.4888, 0.4815, 0.2977], ["O", "2i", 0.0217, 0.2133, 0.574], ["O", "2i", 0.0808, 0.5707, 0.6575], ["O", "2i", 0.1648, 0.4756, 0.4299], ["O", "2i", 0.2668, 0.9602, 0.5361], ["O", "2i", 0.2948, 0.1193, 0.7817], ["O", "2i", 0.3342, 0.8939, 0.3081], ["O", "2i", 0.4077, 0.1889, 0.5164], ["O", "2i", 0.4277, 0.6515, 0.7039], ["O", "2i", 0.4823, 0.4449, 0.6244]], "relaxed_in": "r²SCAN+rVV10", "starting_structure": "a measured one from the Crystallography Open Database"}, "values": {"electron_mass_mₑ": 14, "electron_masses_by_direction_mₑ": {"at 28° from [1−10]": 8.9, "at 15° from [11−1]": 15, "at 20° from [111]": 35}, "electron_density_of_states_mass_mₑ": 9.9, "effective_density_of_conduction_states_at_300_K_per_cm3": 7.8e+20, "conduction_bottom_at": "zone-boundary point k = (0.5, 0, 0.5)", "distance_to_the_next_conduction_band_eV": 0.0, "hole_mass_mₑ": 6.8, "hole_masses_by_direction_mₑ": {"at 4° from [1−11]": 2.8, "at 23° from b": 18, "at 26° from [10−1]": 49}, "hole_density_of_states_mass_mₑ": 6.7, "effective_density_of_valence_states_at_300_K_per_cm3": 4.4e+20, "valence_top_at": "zone-boundary point k = (0, 0.5, 0.5)", "distance_to_the_next_valence_band_eV": 0.15}, "ground_state": {"method": "r²SCAN+rVV10", "program": "our DFT code", "energy_above_hull_meV_per_atom": 172, "magnetic_order_without_4f_moments": "none"}, "notes_on_the_results": {"on_the_method": {"known_error": "We have no test on bands as narrow as its electrons' and holes', whose masses depend strongly on the functional, and whose real carriers often hop as small polarons."}}, "run_times": {"this_property": ["Our DFT code, r²SCAN+rVV10 single point with band energies, 5 runs (72 atoms, 18 k-points): from 13 s (bands at 1 k-point) to 2.0 min (bands at 320 k-points) on 16 vCPUs (AMD EPYC), summing to 6.0 min.", "BoltzTraP2, band interpolation and Boltzmann transport (72 atoms, 7 bands, 313 irreducible k-points): 3 s on 4 vCPUs (AMD EPYC).", "Together these used 96 vCPU-minutes."]}}